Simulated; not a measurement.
{"material": "amorphous Si₄₃C₃₆H₂₁ at 2.448 g/cm³", "family": "covalent amorphous films", "design": {"base": "Si", "second": "C", "second_percent": 36, "third": "H", "third_percent": 21, "fourth": null, "fourth_percent": 0, "packing": 102}, "nominal_atomic_percent": {"C": 36.0, "H": 21.0, "Si": 43.0}, "method": "One cell of this glass, which learned potentials quenched from the melt and DFT then relaxed. One cell's values scatter about the glass's. Springs hindered gas molecules from forming while it was hot, and where there is Si they also hinder any O from bonding to C or H. The density is an input. So fast a quench leaves far more dangling bonds than a real film has, and the composition may really crystallise or unmix. VASP then calculated the cells in r²SCAN+rVV10 at one k-point, without spin. A cell counts as relaxed if no force is over 0.15 eV/Å. A learned potential proposes how the ions follow a strain or a field, and directions in which it slides are pinned. That can leave one cell's modulus a fifth too high. The moduli are Voigt's averages, an upper bound. Neighbours are counted within 0.4 Å of the sum of their covalent radii but not across four-membered rings, and their means are over the atoms other than hydrogen. The mean bond length averages each kind of bond's median, and leaves out bonds to hydrogen. The formation energy is from the elements' crystals and molecules, whose runs had their own cutoff and k-meshes, with no correction. The electrons' responses are plain r²SCAN's. The spectrum is of independent electrons on a finer mesh, with the empty bands raised by HSE06's shift. The index is at 633 nm, from ε∞ in a finite field, with that spectrum's dispersion. A defect's absorption can pull a cell's index below √ε∞.", "check_against_measurements": {"summary": "Against measurements on deposited films, at their measured densities, this method's mean error, and its root-mean-square error in a change, were: Young's modulus 15% high and 31% (9 cases, and 4 with no value); index 31% high and 76% (10 cases, and 7 with no value); dielectric constant κ 4% low and 23% (13 cases, and 1 with no value). Over amorphous materials of all sorts, they were 1% high and 2% for 50 bond lengths, and 1% high and 13% for 53 coordination numbers. The index did no better than predicting no change. No formation energy or thermal conductivity was compared.", "properties": {"Young's modulus": {"bar": "missed, with an error in a change of 31%, against a bar of 22% and 143% for predicting no change", "least_change_taken_as_resolved": "37%"}, "dielectric constant κ": {"bar": "missed, with an error in a change of 23%, against a bar of 15% and 40% for predicting no change", "least_change_taken_as_resolved": "27%"}, "mean bond length": {"bar": "missed, with an error in a change of 2.7% among films, against a bar of 2% and 22% for predicting no change", "least_change_taken_as_resolved": "4%"}, "mean coordination number": {"bar": "missed, with an error in a change of 13% (15% among films), against a bar of 10% and 69% for predicting no change", "least_change_taken_as_resolved": "17%"}}, "failed": {"refractive index": "an error in a change of 76%, against a bar of 3.5% and 18% for predicting no change"}}, "atoms_in_the_cell": {"C": 41, "H": 24, "Si": 49}, "density_g_per_cm3": 2.448, "youngs_modulus_gpa": 183.679, "mean_coordination": 3.9, "mean_bond_length_angstrom": 1.927, "formation_energy_ev_per_atom": 0.115, "pressure_gpa": -5.149, "static_dielectric_constant": 11.996, "refractive_index": 2.708, "bulk_modulus_gpa": 89.91, "shear_modulus_gpa": 79.205, "electronic_dielectric_constant": 7.102, "hse06_gap_between_levels_at_gamma_ev": 0.885, "failures": [], "structure_from_the_learned_potential": {"cubic_cell_side_angstrom": 10.869, "positions_angstrom": {"C": [[2.816, 9.825, 4.816], [3.164, 9.29, 9.12], [7.04, 3.385, 2.341], [10.668, 7.106, 1.473], [9.649, 3.744, 4.392], [8.439, 7.446, 8.933], [4.277, 3.229, 7.363], [7.928, 1.452, 4.777], [0.739, 9.51, 2.58], [0.244, 0.917, 4.641], [8.029, 10.227, 7.058], [5.944, 8.274, 2.011], [9.468, 1.46, 2.193], [8.694, 9.501, 3.846], [2.187, 1.34, 6.542], [4.812, 5.546, 1.721], [5.6, 3.644, 10.286], [6.778, 4.494, 5.272], [7.586, 5.751, 0.447], [0.401, 1.998, 10.822], [10.564, 7.018, 4.784], [7.034, 2.41, 7.589], [9.248, 4.832, 7.247], [6.481, 5.382, 8.109], [2.399, 7.088, 3.266], [5.687, 8.174, 7.426], [1.294, 3.886, 6.081], [7.69, 7.312, 5.901], [0.369, 5.231, 9.836], [0.478, 9.69, 6.983], [6.085, 9.742, 4.719], [9.949, 1.841, 7.17], [8.758, 3.044, 10.147], [4.638, 7.173, 4.631], [0.488, 6.893, 7.705], [3.355, 1.418, 9.537], [3.253, 5.979, 7.631], [5.104, 6.825, 9.922], [4.876, 0.188, 7.061], [8.083, 6.249, 3.089], [10.291, 4.439, 1.447]], "H": [[2.871, 0.513, 2.563], [4.445, 1.018, 4.332], [0.756, 9.077, 10.443], [2.745, 2.494, 3.965], [6.902, 0.268, 2.476], [2.882, 6.795, 6.993], [5.505, 2.185, 5.214], [4.897, 1.438, 0.915], [0.971, 2.865, 2.863], [3.356, 8.767, 6.724], [8.83, 0.267, 10.649], [2.381, 6.914, 9.964], [3.262, 3.086, 0.816], [3.231, 4.929, 10.408], [5.792, 8.659, 0.997], [8.837, 8.146, 9.677], [3.331, 8.17, 0.762], [4.777, 2.949, 6.423], [9.581, 9.481, 0.669], [0.97, 1.888, 0.883], [5.008, 10.322, 10.767], [9.84, 10.628, 8.985], [2.743, 10.494, 0.612], [6.573, 0.219, 9.223]], "Si": [[10.39, 3.158, 2.75], [4.335, 9.372, 7.667], [3.611, 7.85, 10.201], [2.91, 5.603, 2.288], [10.53, 4.9, 5.662], [8.759, 3.006, 8.112], [2.815, 7.882, 5.006], [0.883, 2.42, 7.398], [0.022, 8.859, 0.961], [1.426, 10.738, 5.762], [4.287, 2.416, 10.842], [1.698, 2.301, 4.993], [6.903, 9.533, 3.071], [9.163, 5.957, 1.553], [7.922, 4.503, 3.783], [2.586, 9.976, 2.973], [6.647, 0.542, 7.775], [10.46, 3.719, 10.605], [4.647, 5.22, 10.778], [0.788, 5.643, 0.856], [7.766, 1.734, 2.906], [3.63, 10.634, 10.303], [9.927, 6.142, 8.482], [7.62, 8.376, 7.465], [0.657, 7.869, 6.23], [9.665, 2.001, 5.284], [7.041, 6.412, 9.657], [4.524, 10.684, 5.181], [5.815, 3.649, 8.389], [7.743, 10.487, 5.219], [3.677, 1.513, 7.652], [0.614, 7.578, 3.15], [1.385, 9.887, 8.685], [7.3, 3.846, 0.35], [4.91, 5.188, 4.827], [6.797, 2.654, 5.724], [1.636, 6.011, 8.668], [7.585, 5.52, 6.61], [9.48, 1.486, 0.276], [9.787, 10.789, 7.517], [5.121, 4.026, 2.78], [6.542, 6.49, 1.89], [1.456, 1.419, 9.429], [10.287, 10.76, 3.242], [3.202, 4.501, 6.502], [4.173, 8.043, 2.892], [5.965, 8.034, 5.551], [5.014, 6.534, 8.094], [8.789, 7.532, 4.41]]}}, "structure_relaxed_by_dft": {"cubic_cell_side_angstrom": 10.869, "positions_angstrom": {"C": [[2.856, 9.768, 4.762], [3.166, 9.32, 9.093], [7.393, 3.351, 2.258], [10.613, 7.114, 1.467], [9.643, 3.741, 4.413], [8.438, 7.459, 8.925], [4.287, 3.255, 7.399], [7.943, 1.443, 4.773], [0.765, 9.453, 2.581], [0.27, 0.913, 4.628], [8.031, 10.224, 7.073], [6.169, 8.328, 1.967], [9.569, 1.368, 2.184], [8.758, 9.515, 3.871], [2.214, 1.327, 6.511], [4.851, 5.896, 1.848], [5.576, 3.711, 10.378], [6.722, 4.48, 5.226], [7.629, 5.744, 0.425], [0.438, 1.98, 10.803], [10.519, 7.004, 4.854], [7.03, 2.416, 7.605], [9.245, 4.835, 7.24], [6.484, 5.391, 8.117], [2.188, 6.952, 3.441], [5.666, 8.173, 7.401], [1.319, 3.881, 6.071], [7.653, 7.291, 5.895], [0.409, 5.238, 9.87], [0.475, 9.709, 6.941], [6.124, 9.719, 4.694], [9.963, 1.836, 7.161], [8.785, 3.028, 10.129], [4.616, 7.116, 4.632], [0.477, 6.956, 7.78], [3.373, 1.438, 9.489], [3.23, 5.988, 7.704], [5.134, 6.888, 9.923], [4.889, 0.186, 7.013], [8.127, 6.232, 3.103], [10.287, 4.419, 1.451]], "H": [[3.159, 0.116, 2.36], [4.471, 1.0, 4.267], [0.702, 9.138, 10.475], [2.753, 2.482, 3.891], [6.97, 0.213, 2.424], [2.882, 6.82, 7.058], [5.482, 2.133, 5.267], [4.705, 1.481, 0.971], [0.959, 2.885, 2.92], [3.335, 8.775, 6.707], [8.864, 0.238, 10.63], [2.389, 6.968, 10.063], [3.025, 3.145, 0.609], [3.269, 5.08, 10.567], [5.93, 8.713, 0.968], [8.847, 8.176, 9.654], [3.381, 8.341, 0.745], [4.812, 3.008, 6.463], [9.539, 9.519, 0.744], [1.029, 1.871, 0.855], [4.918, 10.336, 10.863], [9.884, 10.633, 8.989], [2.557, 10.58, 0.495], [6.507, 0.207, 9.23]], "Si": [[10.363, 3.145, 2.755], [4.328, 9.384, 7.629], [3.628, 7.902, 10.207], [2.546, 5.487, 2.507], [10.53, 4.908, 5.649], [8.767, 3.003, 8.117], [2.801, 7.813, 4.994], [0.898, 2.414, 7.347], [10.846, 8.858, 0.983], [1.463, 10.727, 5.701], [4.206, 2.496, 0.001], [1.72, 2.293, 4.946], [6.999, 9.554, 3.049], [9.159, 5.925, 1.544], [7.885, 4.46, 3.727], [2.665, 9.69, 2.911], [6.644, 0.545, 7.78], [10.48, 3.713, 10.616], [4.689, 5.357, 0.056], [0.754, 5.653, 0.896], [7.892, 1.745, 2.889], [3.582, 10.675, 10.307], [9.905, 6.162, 8.483], [7.602, 8.364, 7.454], [0.655, 7.865, 6.262], [9.672, 1.999, 5.287], [7.049, 6.438, 9.67], [4.551, 10.658, 5.115], [5.81, 3.674, 8.449], [7.766, 10.474, 5.223], [3.708, 1.523, 7.614], [0.513, 7.548, 3.183], [1.424, 9.926, 8.59], [7.339, 3.832, 0.422], [4.804, 5.161, 4.818], [6.779, 2.652, 5.713], [1.637, 6.059, 8.712], [7.556, 5.496, 6.582], [9.516, 1.461, 0.262], [9.791, 10.791, 7.513], [4.395, 4.141, 2.761], [6.676, 6.532, 1.885], [1.482, 1.462, 9.385], [10.35, 10.739, 3.227], [3.197, 4.519, 6.538], [4.374, 7.651, 2.732], [5.944, 8.013, 5.52], [5.015, 6.541, 8.109], [8.779, 7.512, 4.437]]}}, "run_times": ["melt and quenches on learned NEPs in LAMMPS, and an anneal on PET-MAD-S 1.6, 6 runs (114 to 116 atoms): 2,999 to 3,363 s each on 4 vCPUs (Intel Xeon).", "r²SCAN+rVV10 relaxation in VASP, 6 runs (114 to 116 atoms): 195 to 866 s each on 16 vCPUs (AMD EPYC, Intel Xeon).", "r²SCAN response to a field in VASP, 4 runs (114 to 116 atoms): 569 to 1,275 s each on 16 vCPUs (AMD EPYC).", "r²SCAN+rVV10 force constants in VASP, 4 runs (114 to 116 atoms): 402 to 458 s each on 16 vCPUs (Intel Xeon).", "r²SCAN+rVV10 elastic constants in VASP, 6 runs (114 to 116 atoms): 591 to 911 s each on 16 vCPUs (AMD EPYC, Intel Xeon).", "HSE06 levels in VASP, 4 runs (114 to 116 atoms): 70 to 105 s each on 16 vCPUs (AMD EPYC, Intel Xeon).", "r²SCAN optical spectrum in VASP, 4 runs (114 to 116 atoms): 314 to 407 s each on 16 vCPUs (AMD EPYC)."]}